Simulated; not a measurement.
{"formula": "Ba2Ag2SeSF2", "space_group": "P4mm", "property": "effective masses", "method": {"name": "r²SCAN without spin–orbit coupling or phonons, as the bare bands' conductivity masses, averaged over each edge's carriers at 300 K", "program": "The DFT code and BoltzTraP2 26.3.1", "known_error": "In our tests against HSE06 with spin–orbit coupling, r²SCAN's mean masses were 8% off for the electrons of 12 semiconductors and 13% off for the holes of nine, which were mostly too light."}, "notes": ["A carrier's mass is the harmonic mean over directions.", "The distance to the next band is the least at one k-point, among the states within 0.1 eV of the edge.", "Spin–orbit coupling splits a degenerate valence top, and can make the holes' density-of-states mass lighter.", "Values are capped at 50 mₑ. A heavier mass is only rough, and the interpolation's noise can make it far too light.", "The remaining notes are on the crystal's structure and ground state.", "r²SCAN puts Cu's and Ag's filled d levels too high, so such a compound's gap is typically 0.6 to 1.1 eV too narrow, and can close."], "structure": {"cell": {"a": 4.297, "c": 9.445}, "sites": [["Ag", "2c", 0.5, 0, 0], ["Ba", "1a", 0, 0, 0.3258], ["Ba", "1b", 0.5, 0.5, 0.6508], ["Se", "1a", 0, 0, 0.8144], ["S", "1b", 0.5, 0.5, 0.1718], ["F", "2c", 0.5, 0, 0.4889]], "relaxed_in": "r²SCAN", "starting_structure": "a calculated one from the Open Quantum Materials Database"}, "values": {"electron_mass_mₑ": 0.4, "electron_masses_by_direction_mₑ": {"in the ab plane": 0.36, "along c": 0.49}, "electron_density_of_states_mass_mₑ": 0.39, "effective_density_of_conduction_states_at_300_K_per_cm3": 6e+18, "conduction_bottom_at": "Γ", "distance_to_the_next_conduction_band_eV": 1.22, "hole_mass_mₑ": 1.0, "hole_masses_by_direction_mₑ": {"in the ab plane": 0.7, "along c": "over 50"}, "hole_density_of_states_mass_mₑ": 3.2, "effective_density_of_valence_states_at_300_K_per_cm3": 1.4e+20, "valence_top_at": "Γ", "distance_to_the_next_valence_band_eV": 0.0}, "ground_state": {"method": "r²SCAN", "program": "dft", "energy_above_hull_meV_per_atom": 2, "magnetic_order": "none"}, "notes_on_the_results": {"notes": ["Holes, whose edge lies at Γ: 0.70 mₑ in the ab plane and 63 along c, with a harmonic mean of 1.05. Their density-of-states mass, with all bands and valleys, is 3.22 mₑ. Two bands meet at the edge."]}, "run_times": {"this_property": ["r²SCAN single point with band energies, 3 runs (8 atoms, 64 k-points): from 10 s (bands at 1 k-point) to 19 s (bands at 85 k-points) on 4 vCPUs (AMD EPYC), summing to 42 s.", "r²SCAN single point with band energies, 4 runs (8 atoms, 64 k-points): from 10 s (bands at 246 k-points) to 14 s (bands at 320 k-points) on 16 vCPUs (AMD EPYC), summing to 48 s.", "BoltzTraP2, band interpolation and Boltzmann transport (8 atoms, 3 bands, 531 irreducible k-points): 20 s on 4 vCPUs (Intel Xeon).", "Together these used 17 vCPU-minutes."]}}